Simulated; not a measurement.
{"formula": "C6H12N2O3", "space_group": "P-1", "property": "relaxed structure and formation energy", "method": {"name": "r²SCAN+rVV10", "program": "dft", "known_error": "On molecular and organic crystals with hydrogen in our tests, none with a Hubbard U, it put 14 formation energies 0.1 eV per atom below their measured enthalpies, and made volumes 5% too small, on average. Its competing phases and elements may have used any of our builds. Put on one zero, their energies agreed within 0.13 meV per atom in nine of ten, but about one magnetic run in fifty ended in another state."}, "notes": ["The hull is built from a list of measured and predicted phases of these elements, in the same method. Most of those were relaxed by a learned potential and then loosely by DFT, which in a few left the potential's cell as it was.", "The formation energy leaves out zero-point energy, which matters with so much hydrogen, and in our tests those of compounds rich in N–H bonds lay 0.06 to 0.19 eV per atom below their measured enthalpies.", "The cohesive energy is relative to free atoms, and not to free molecules.", "An organic compound can lie far above the hull and still keep, since its bonds change only over high barriers.", "The groups are judged by their atoms' distances, and leave out bonds to metals.", "A label such as C1 counts that element's sites, in the structure's order.", "The formation energy is relative to graphite, H₂ molecules, O₂ molecules and N₂ molecules.", "Our list of phases has no other structure of this formula, so none was compared.", "In a crystal of molecules, the gap in r²SCAN+rVV10 was typically 35 to 45% narrower than by G₀W₀ in our tests."], "values": {"formation_energy_eV_per_atom": -0.449, "energy_above_hull_meV_per_atom": 101, "cohesive_energy_eV_per_atom": 4.47, "band_gap_eV": 5.0, "gap_is_direct": false, "least_direct_gap_eV": 5.06, "density_g_per_cm3": 1.44, "volume_Å3_per_atom": 8.02, "magnetic_order": "none", "covalent_groups_of_non_metals_per_formula_unit": {"C6H10N2O2": 1, "H2O": 1}, "dimensions_of_bonding": 0, "is_polar": false, "nearest_neighbours_Å": {"H–O": 0.97, "H–N": 1.02, "C–H": 1.09, "C–O": 1.24, "C–N": 1.33}, "neighbours": {"C1 and C2": "2 H at 1.09 Å (107 to 108° apart) and 2 C at 1.51 to 1.54 Å (C–C–C 105°)", "C3 and C6": "2 H at 1.09 Å (108° apart), 1 N at 1.43 to 1.46 Å and 1 C at 1.53 to 1.54 Å (N–C–C 104 to 112°)", "C4 and C5": "1 O at 1.24 Å, 1 N at 1.33 to 1.34 Å (O–C–N 123 to 124°) and 1 C at 1.51 to 1.53 Å", "H1, H3, H4, H5, H7, H8, H10 and H12": "1 C at 1.09 Å", "H2 and H6": "1 N at 1.02 Å, facing 1 O at 1.83 to 1.89 Å (N–H···O 163 to 170°)", "H9": "1 O at 0.97 Å, facing 1 O at 1.76 Å (O–H···O 171°)", "H11": "1 O at 0.98 Å, facing 1 O at 1.72 Å (O–H···O 171°)", "O1 and O3": "1 C at 1.24 Å", "O2": "2 H at 0.97 and 0.98 Å (104° apart)", "N1": "2 H at 1.02 Å (121° apart) and 1 C at 1.33 Å", "N2": "3 C (1 at 1.34, 1 at 1.43 and 1 at 1.46 Å)"}, "lowest_mixture_of_other_formulas": [{"formula": "NH3·H2O", "space_group": "Pbca", "share_of_atoms": 0.609, "formation_energy_eV_per_atom": -0.675}, {"formula": "C", "share_of_atoms": 0.261}, {"formula": "H2O", "space_group": "R-3", "share_of_atoms": 0.13, "formation_energy_eV_per_atom": -1.067, "structure_is_from": "the Materials Project"}], "energy_above_that_mixture_meV_per_atom": 101}, "measured": ["Measured at an unlisted temperature: a = 6.923 Å, b = 7.445 Å, c = 9.091 Å, α = 97.95°, β = 103.97° and γ = 115.80° (Chambrier et al., Crystal Growth & Design, 2011; COD 4500782). The relaxed volume is 6.2% smaller. In the measured cell, the relaxed fractional coordinates put every atom within 0.20 Å of its measured place.", "Measured: volume 8.55 Å³/atom (diffraction)."], "structure": {"cell": {"a": 6.855, "b": 7.277, "c": 8.873, "alpha": 98.18, "beta": 104, "gamma": 116.31}, "sites": [["C", "2i", 0.0436, 0.3199, 0.1518], ["C", "2i", 0.1487, 0.3376, 0.0163], ["C", "2i", 0.1658, 0.2344, 0.268], ["C", "2i", 0.2915, 0.2288, 0.0437], ["C", "2i", 0.3324, 0.7383, 0.6313], ["C", "2i", 0.4321, 0.0854, 0.249], ["H", "2i", 0.0205, 0.2617, 0.8941], ["H", "2i", 0.0363, 0.6898, 0.4749], ["H", "2i", 0.0439, 0.0972, 0.2969], ["H", "2i", 0.0733, 0.474, 0.2162], ["H", "2i", 0.1428, 0.7902, 0.8967], ["H", "2i", 0.2566, 0.9633, 0.5655], ["H", "2i", 0.2645, 0.5026, 0.0217], ["H", "2i", 0.2889, 0.3577, 0.3814], ["H", "2i", 0.3673, 0.365, 0.6485], ["H", "2i", 0.3457, 0.9683, 0.3091], ["H", "2i", 0.396, 0.2423, 0.7726], ["H", "2i", 0.4633, 0.0039, 0.1517], ["O", "2i", 0.2665, 0.5472, 0.6226], ["O", "2i", 0.4001, 0.2503, 0.6637], ["O", "2i", 0.3983, 0.1978, 0.9579], ["N", "2i", 0.2035, 0.8034, 0.5424], ["N", "2i", 0.2884, 0.1686, 0.1797]], "relaxed_in": "r²SCAN+rVV10", "before_relaxation": {"source": "a measured one from the Crystallography Open Database", "space_group": "P-1", "cell": {"a": 6.923, "b": 7.445, "c": 9.091, "alpha": 97.95, "beta": 103.97, "gamma": 115.8}, "sites": [["C", "2i", 0.0482, 0.3186, 0.1495], ["C", "2i", 0.1521, 0.3345, 0.0171], ["C", "2i", 0.1736, 0.2415, 0.266], ["C", "2i", 0.2981, 0.2314, 0.0471], ["C", "2i", 0.3295, 0.7322, 0.6304], ["C", "2i", 0.4411, 0.0964, 0.2515], ["H", "2i", 0.022, 0.255, 0.9], ["H", "2i", 0.04, 0.687, 0.478], ["H", "2i", 0.058, 0.107, 0.2956], ["H", "2i", 0.081, 0.471, 0.209], ["H", "2i", 0.134, 0.792, 0.9], ["H", "2i", 0.25, 0.949, 0.5697], ["H", "2i", 0.26, 0.495, 0.0215], ["H", "2i", 0.296, 0.364, 0.374], ["H", "2i", 0.342, 0.345, 0.6521], ["H", "2i", 0.353, 0.984, 0.31], ["H", "2i", 0.374, 0.232, 0.769], ["H", "2i", 0.475, 0.019, 0.159], ["O", "2i", 0.2687, 0.5467, 0.6199], ["O", "2i", 0.3702, 0.2321, 0.6638], ["O", "2i", 0.4038, 0.2002, 0.9635], ["N", "2i", 0.2009, 0.7964, 0.5437], ["N", "2i", 0.2965, 0.1768, 0.1821]]}}, "notes_on_the_results": {"notes": ["DFT reaches this structure both by itself and after a learned potential has taken the relaxation's first steps. No distortion of lower symmetry was looked for, except any that an order of spins or orbitals brings, so the crystal may be unstable against one.", "Its volume ends 6% smaller than in the measured structure from which it began. The calculation leaves out thermal and zero-point expansion.", "The strongest bonds, judged by their lengths, form separate C₆H₁₀O₂N₂ and H₂O groups, and the shortest contact between those is H–O at 1.72 Å. Between atoms other than H it is O–O at 2.69 Å.", "The relaxed crystal is itself among the listed phases, and the Materials Project or the COD lists a sample in its space group.", "No moments survive from a start with parallel spins.", "The band gap is indirect, from Γ to the zone-boundary point k = (0.5, 0, 0). The least direct gap lies at a point near k = (0.02, −0.42, 0.22). Here k is in the reciprocal axes of the conventional cell."]}, "run_times": {"relaxation_and_ground_state": ["The learned potential PET-MAD, first guess at the structure, which DFT may not use (46 atoms): 42 s on 4 vCPUs (AMD EPYC).", "r²SCAN+rVV10 single point, 2 runs (46 atoms, spin-polarised): 11 s (24 k-points) and 18 s (36 k-points) on 16 vCPUs (Intel Xeon).", "r²SCAN+rVV10 relaxation, 4 runs (46 atoms): from 7 s (18 k-points, 9 steps) to 47 s (24 k-points, 15 steps) on 16 vCPUs, summing to 87 s.", "r²SCAN+rVV10 single point with band energies, 3 runs (46 atoms, 36 k-points): from 5 s (bands at 15 k-points) to 15 s (bands at 60 k-points) on 16 vCPUs, summing to 27 s.", "Together these used 41 vCPU-minutes."]}}